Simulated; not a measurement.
{"reaction": "[Ni(NH₃)₂(H₂O)₄]³⁺ + e⁻ ⇌ [Ni(NH₃)₂(H₂O)₄]²⁺", "what": "Reduction of Ni(III) with 2 × ammonia, at a net charge of +3, to Ni(II), with no proton", "ligand": {"name": "ammonia", "as_a_neutral_molecule": "NH₃", "SMILES_without_its_movable_protons,_and_with_its_donors_numbered": "[NH3:1]"}, "about": "An equilibrium in water at 25 °C and infinite dilution, of the sort that decides what wet etches, cleans and polishes dissolve and keep in solution. A complex here has one central atom, and is given in its lowest form found, with whatever number of bound waters that has. Ions and ligands are crossed to fill series, so many of these species would really precipitate, polymerise or react further, or form too slowly to be seen, and none of that is considered.", "series": ["Reduction of M(III) with 2 × ammonia, at a net charge of +3, to M(II), with no proton", "Reduction of Ni(III) with 2 × L, at a net charge of +3, to Ni(II), with no proton", "Reduction of Ni(III) with n × ammonia, at a net charge of +3, to Ni(II), with no proton", "Reduction of Ni(III) with 2 × ammonia, at a net charge of q, to Ni(II), with no proton"], "method": {"solvent": "There are two models of the water, both inside a continuum. The fuller one gives each solute 12 explicit outer waters, beyond any that are bound to its centre. The other has no outer waters. The continuum has no hydrogen bonds, and hydrates small or highly charged ions too weakly, so without outer waters a reaction that neutralises charge is often too favourable by many powers of ten.", "structures": "The learned potential OrbMol-v2, with a cheap continuum and corrections from DFT, searched the number of bound waters, the donors, the protons' places, the shape and the conformation. The lowest forms were then relaxed in B3LYP-D4 by PySCF, in C-PCM water with SMD's radii, with def2-SVP on H to F, def2-TZVP on heavier atoms (less the main groups' f functions), and diffuse functions on N, chalcogens and halogens. They were ranked by their free energy in ωB97M-V, the main method, less 8 kJ/mol for each bound water, which is our estimate of its gain from outer waters. The lowest was given outer waters, as were any close second and any likely form with one or two more bound waters, which may last only among outer ones. The lowest of those was then taken, by that method and the potential's vibrations, or by DFT's own where those were in doubt. It's used in every method. The model with no outer waters uses the form from which that cluster was begun, which needn't be its own lowest. Except under its clusters, a species is described below as it is with no outer waters.", "outer_waters": "The learned potential searched about 250 arrangements of the outer waters on that form, and B3LYP-D4 relaxed the whole of the likeliest cluster in which the solute keeps its protons and ligands. Its vibrations are from one-sided differences of DFT's forces, less the potential's estimate of their anharmonic error. A solute X has the chemical potential of X(H₂O)₁₂, less that of (H₂O)₁₂ at a twelfth of the liquid's concentration. One minimum so stands for the liquid's many arrangements. Bound waters may come off as it relaxes, which leaves more than 12 outer ones, and those further ones are subtracted at water's own chemical potential. The solute's conformation isn't searched again among the waters, so it may keep an inner hydrogen bond that they would really open. A free ligand, or an ion with only water's ligands, usually has the mean of two or three independent searches. Any CCSD(T) value with outer waters is ωB97M-V's, plus what CCSD(T) changes in the reaction without them, in which each proton is for this counted as H₃O⁺ less H₂O. There is none if a species has another form among the waters.", "free_energies": "All methods share the terms for nuclear motion: a rigid rotor with B3LYP-D4's unscaled harmonic vibrations, from differences of its forces, with Grimme's free-rotor entropy for modes under about 100 cm⁻¹. Small imaginary wavenumbers, which waters' nearly free turns often give, count as real. The terms include the spin's multiplicity and the symmetry number, which for a complex and its clusters is that of its donors on the nearest ideal polyhedron, halved if it's chiral and its ligand isn't. A linear complex has the whole molecule's, if that is larger. Other forms, conformers and orbital degeneracy aren't counted. Solutes are at 1 mol/L, and water is the pure liquid.", "energies": "Final energies are single points by PySCF, in the def2-TZVPD basis with density fitting, in SMD's continuum of water at 25 °C, with SMD18's radii for Br and I and at least 2 Å for each metal. Elements past Kr have def2's scalar-relativistic core potentials, and there is no other relativity, no spin–orbit coupling and no counterpoise correction. The second continuum is C-PCM, with 1.2 times the van der Waals radii (1.32 Å for H, and at least 2.4 Å for metals) and no surface tensions. The values in a vacuum are on the same structures. There most ions with two or more negative charges don't bind their last electrons, which only the basis holds in. Open shells are unrestricted. Several fillings of the centre's open shell were tried where its levels lie close. ", "water": "With outer waters, a water molecule's chemical potential is the step from (H₂O)₁₂ to (H₂O)₁₃, by the means of about 16 searches of each. Without them, it's that of one molecule in the continuum, at 55.34 mol/L.", "protons": "With outer waters, the proton's chemical potential is calculated, as the step from (H₂O)₁₂ to H⁺(H₂O)₁₂. Without them it isn't calculated: its hydration free energy is −1112.5 kJ/mol, which Tissandier and colleagues derived from measurements (as given by Kelly, Cramer and Truhlar, J. Phys. Chem. B 111, 408).", "electrons": "The electron is at the standard hydrogen electrode, with H₂ gas at 1 bar calculated in the same method.", "properties": "Charges, spins and Wiberg's bond orders are of ωB97M-V's orbitals in SMD, in intrinsic atomic orbitals that are built on the free atoms' Hartree–Fock orbitals. The frontier levels are that calculation's too, where the lowest empty one is often a diffuse state, and the dipole is about the centre of mass.", "tests": "Of 464 species that were searched again with twice the starts, 13 came out over 14 kJ/mol lower with outer waters, which is 2.5 powers of ten in a constant, and 13 as much higher. The largest fall was 25 kJ/mol. Of 925 searches of outer waters on ions that had several, 1 ended over 25 kJ/mol above their middle one, or the lower of two. Such a stray is left out, but wouldn't be noticed in a complex with a ligand, which nearly always has only one. In 189 reactions with no outer waters, ωB97M-V/def2-QZVPPD was 2.9 kJ/mol from the main method on average (4.2% of their free energies' mean size). In 189 reactions with no outer waters, ωB97M-V by Psi4 was 0.9 kJ/mol from the main method on average (1.3% of their free energies' mean size).", "runs": "The runs below include those on rival forms, whose warnings needn't apply to the forms that are used."}, "results": [{"model": "with 12 outer waters", "equation": "[Ni(NH₃)₂(H₂O)₄]³⁺ + e⁻ ⇌ [Ni(NH₃)₂(H₂O)₄]²⁺", "known_error": "Against 76 potentials that were measured, or follow from measured constants, ωB97M-V's values with 12 outer waters were 0.20 V off on average (34% of their mean size), with a mean error of +0.12. The other methods' average misses were: PBE0-D3(BJ) 0.19, r²SCAN-D4 0.31, CCSD(T) 0.08 (on 12). Between like-charged cases that differ only in the ion or the ligand, the 104 changes were off by 35% of their measured mean size, and 96% of the 83 of 0.2 V or more had the right sign. Within one oxidation state, the 46 changes were off by 14% of their measured mean size, and 100% of the 35 of 0.2 V or more had the right sign. The check of ωB97M-V, whose marks were 0.3 V, 50% and 85%, was passed. For the 11 with this case's charges, the mean error was +0.10, with a standard deviation of 0.11. For the 5 with this ligand, the mean error was +0.09, with a standard deviation of 0.03. Too few have this ion to give an error for those.", "scatter": "Independent searches of one solute's outer waters scatter by about 6 kJ/mol, which here is a standard deviation of about 0.08 in the value.", "standard potential against the hydrogen electrode, in V": {"ωB97M-V": 2.37, "PBE0-D3(BJ)": 2.28, "r²SCAN-D4": 1.64}, "agreement": "The 3 methods agree in sign, and span 0.73, or 31% of ωB97M-V's value. They share the structures and the model of the water, whose errors aren't in that spread."}, {"model": "with no outer waters", "equation": "[Ni(NH₃)₂(H₂O)₄]³⁺ + e⁻ ⇌ [Ni(NH₃)₂(H₂O)₄]²⁺", "known_error": "Against 76 potentials that were measured, or follow from measured constants, ωB97M-V's values with no outer waters were 0.47 V off on average (83% of their mean size), with a mean error of +0.43. The other methods' average misses were: PBE0-D3(BJ) 0.36, r²SCAN-D4 0.27, LC-ωPBE-D3(BJ) 0.44, CCSD(T) 0.29 (on 12). Between like-charged cases that differ only in the ion or the ligand, the 104 changes were off by 29% of their measured mean size, and 99% of the 83 of 0.2 V or more had the right sign. Within one oxidation state, the 46 changes were off by 18% of their measured mean size, and 100% of the 35 of 0.2 V or more had the right sign. The check of ωB97M-V, whose marks were 0.3 V, 50% and 85%, was missed. For the 11 with this case's charges, the mean error was +0.71, with a standard deviation of 0.29. For the 5 with this ligand, the mean error was +0.44, with a standard deviation of 0.12. Too few have this ion to give an error for those.", "standard potential against the hydrogen electrode, in V": {"ωB97M-V": 2.97, "PBE0-D3(BJ)": 2.73, "r²SCAN-D4": 2.15, "LC-ωPBE-D3(BJ)": 2.68}, "agreement": "The 4 methods agree in sign, and span 0.82, or 28% of ωB97M-V's value. They share the structures and the model of the water, whose errors aren't in that spread.", "in_another_continuum": {"ωB97M-V in C-PCM": 3.5}}], "free_energy's_parts_kJ_per_mol, with H₂ as the reductant": {"ωB97M-V energy in a vacuum": -216.5, "ωB97M-V SMD solvation": 1095.3, "the protons' cited hydration": -1112.5, "B3LYP-D4 nuclear motion, with spin and symmetry": -53.3, "total with no outer waters": -287.0, "ωB97M-V change to the model with outer waters": 58.8, "total with 12 outer waters": -228.2}, "species": [{"species": "[Ni(NH₃)₂(H₂O)₄]³⁺", "spin": "doublet", "spins_tried": ["doublet", "quartet"], "ωB97M-V_⟨S²⟩": 0.771, "coordination_number": 6, "shape": "octahedral", "opposite_each_other": ["H₂O and H₂O", "H₂O and NH₃", "H₂O and NH₃"], "bonds_to_the_centre": [{"donor": "NH₃", "B3LYP-D4_lengths_Å": [1.908, 1.914], "ωB97M-V_bond_orders": [0.51, 0.5]}, {"donor": "H₂O", "B3LYP-D4_lengths_Å": [1.95, 1.959, 2.122, 2.125], "ωB97M-V_bond_orders": [0.27, 0.26, 0.19, 0.19]}], "ωB97M-V_charges_e": {"Ni": 1.53, "NH₃, on average": 0.41, "H₂O, on average": 0.16}, "ωB97M-V_spin_on_the_centre": 0.94, "most_positive_proton": {"on": "O", "ωB97M-V_charge_e": 0.457, "B3LYP-D4_bond_length_Å": 0.976}, "ωB97M-V_levels_eV": {"highest filled": -11.92, "lowest empty": -3.124}, "ωB97M-V_dipole_D": 2.0, "ωB97M-V_SMD_solvation_energy_kJ_per_mol": -1968.3, "B3LYP-D4_zero_point_energy_kJ_per_mol": 482.8, "symmetry_number": 2, "searched": {"relaxations by the learned potential": 352, "constitutions ranked by DFT": 13, "forms that DFT began to relax": 18}, "other_forms": [{"form": "[Ni(NH₃)₂(H₂O)₄]³⁺", "spin": "doublet", "shape": "octahedral", "donors": {"NH₃": 2, "H₂O": 4}, "free_energy_above_it_with_no_outer_waters_kJ_per_mol": {"ωB97M-V": 3.3, "PBE0-D3(BJ)": 1.8, "r²SCAN-D4": 0.7, "LC-ωPBE-D3(BJ)": 4.5}}, {"form": "[Ni(NH₃)₂(H₂O)₄]³⁺", "spin": "quartet", "shape": "octahedral", "donors": {"NH₃": 2, "H₂O": 4}, "free_energy_above_it_with_no_outer_waters_kJ_per_mol": {"ωB97M-V": 83.7, "PBE0-D3(BJ)": 73.5, "r²SCAN-D4": 89.1, "LC-ωPBE-D3(BJ)": 94.3}}], "B3LYP-D4_harmonic_wavenumbers_cm⁻¹": "88 118 126 143 146 158 162 186 191 216 236 242 251 291 296 324 350 360 515 529 557 569 626 668 702 728 752 791 811 828 834 846 893 1276 1306 1554 1559 1562 1570 1585 1599 1621 1655 3409 3417 3533 3534 3536 3537 3681 3688 3722 3727 3755 3757 3796 3798", "B3LYP-D4_atoms_Å": "Ni 0.000 0.000 0.000; N -0.136 -1.536 1.134; H -0.838 -1.333 1.855; H -0.426 -2.374 0.615; H 0.764 -1.719 1.592; N 1.252 -0.956 -1.077; H 2.077 -1.234 -0.531; H 1.549 -0.330 -1.834; H 0.825 -1.793 -1.490; O -1.267 0.935 1.150; O 0.172 1.537 -1.203; O 1.582 0.726 1.213; O -1.673 -0.627 -1.151; H -1.057 1.884 1.239; H -2.170 0.890 0.781; H 0.694 2.265 -0.817; H -0.691 1.925 -1.442; H 2.231 1.281 0.745; H 1.279 1.263 1.965; H -1.740 -0.187 -2.016; H -1.726 -1.579 -1.346", "its_clusters_with_outer_waters": [{"hydrogen_bonds_given_to_the_outer_waters": 13, "hydrogen_bonds_taken_from_them": 3, "ωB97M-V_charge_on_them_e": 0.74, "B3LYP-D4_bonds_to_the_centre_Å": {"NH₃": [1.925, 1.926], "H₂O": [1.924, 1.951, 2.115, 2.162]}, "ωB97M-V_chemical_potential_less_that_with_no_outer_waters_kJ_per_mol": -59.7}], "the_first_cluster's_B3LYP-D4_atoms_Å": "Ni 0.000 0.000 0.000; N -0.392 -1.467 1.185; H -1.110 -1.180 1.859; H -0.748 -2.295 0.680; H 0.458 -1.731 1.706; N 1.347 -1.106 -0.818; H 1.908 -1.595 -0.116; H 1.979 -0.505 -1.367; H 0.911 -1.806 -1.437; O -1.403 1.101 0.722; O 0.432 1.439 -1.244; O 1.473 0.648 1.372; O -1.528 -0.693 -1.365; H -1.123 1.965 1.144; H -2.043 0.641 1.344; H 0.664 2.308 -0.803; H -0.347 1.619 -1.847; H 2.191 1.225 1.005; H 1.128 1.091 2.197; H -1.726 0.033 -2.005; H -1.209 -1.473 -1.888; O -3.021 -0.345 2.202; H -3.732 0.084 2.702; H -3.455 -0.882 1.493; O -1.232 1.774 -5.467; H -0.347 2.116 -5.671; H -1.272 0.916 -5.918; O -1.689 1.593 -2.809; H -1.528 1.662 -3.787; H -2.387 2.231 -2.597; O -3.639 -1.823 0.006; H -4.486 -1.818 -0.465; H -3.002 -1.335 -0.569; O -1.736 -3.828 -0.049; H -1.901 -4.685 0.372; H -2.579 -3.323 0.002; O 1.243 3.712 -0.107; H 1.347 4.478 -0.692; H 2.153 3.377 0.085; O 3.081 0.938 -2.160; H 2.216 1.355 -2.326; H 3.581 1.017 -2.986; O 3.424 2.165 0.255; H 3.523 1.745 -0.633; H 4.311 2.240 0.637; O 0.586 1.836 3.600; H -0.047 1.282 4.081; H 0.040 2.510 3.135; O -0.441 -2.968 -2.267; H -0.617 -3.412 -3.110; H -0.903 -3.490 -1.568; O 2.342 -1.802 2.397; H 2.425 -1.802 3.362; H 2.250 -0.858 2.147; O -0.671 3.421 1.773; H 0.028 3.702 1.132; H -1.326 4.135 1.807"}, {"species": "[Ni(NH₃)₂(H₂O)₄]²⁺", "spin": "triplet", "spins_tried": ["triplet", "singlet"], "ωB97M-V_⟨S²⟩": 2.003, "coordination_number": 6, "shape": "octahedral", "opposite_each_other": ["H₂O and H₂O", "H₂O and NH₃", "H₂O and NH₃"], "bonds_to_the_centre": [{"donor": "NH₃", "B3LYP-D4_lengths_Å": [2.076, 2.077], "ωB97M-V_bond_orders": [0.24, 0.24]}, {"donor": "H₂O", "B3LYP-D4_lengths_Å": [2.126, 2.127, 2.133, 2.14], "ωB97M-V_bond_orders": [0.15, 0.15, 0.14, 0.14]}], "ωB97M-V_charges_e": {"Ni": 1.37, "NH₃, on average": 0.14, "H₂O, on average": 0.09}, "ωB97M-V_spin_on_the_centre": 1.75, "most_positive_proton": {"on": "O", "ωB97M-V_charge_e": 0.432, "B3LYP-D4_bond_length_Å": 0.971}, "ωB97M-V_levels_eV": {"highest filled": -10.132, "lowest empty": 0.459}, "ωB97M-V_dipole_D": 2.5, "ωB97M-V_SMD_solvation_energy_kJ_per_mol": -873.0, "B3LYP-D4_zero_point_energy_kJ_per_mol": 458.7, "symmetry_number": 2, "searched": {"relaxations by the learned potential": 704, "constitutions ranked by DFT": 21, "forms that DFT began to relax": 22}, "B3LYP-D4_harmonic_wavenumbers_cm⁻¹": "17i 53 72 75 95 112 116 123 129 147 150 163 167 172 181 251 255 314 326 374 391 429 437 444 447 547 555 562 582 589 597 609 620 1206 1209 1579 1583 1586 1588 1589 1590 1590 1592 3452 3454 3564 3565 3565 3567 3751 3751 3752 3754 3824 3825 3827 3828", "B3LYP-D4_atoms_Å": "Ni 0.000 0.000 0.000; N -1.835 0.762 0.606; H -1.716 1.597 1.186; H -2.431 1.034 -0.180; H -2.372 0.092 1.163; N 0.480 -0.670 1.905; H 0.480 0.091 2.589; H -0.185 -1.369 2.248; H 1.406 -1.102 1.946; O -0.368 0.706 -1.979; O 0.963 1.860 0.373; O 1.841 -0.717 -0.822; O -0.803 -1.895 -0.533; H 0.245 0.318 -2.624; H -1.256 0.524 -2.329; H 1.863 1.784 0.729; H 1.055 2.393 -0.433; H 1.954 -1.676 -0.723; H 2.634 -0.325 -0.421; H -1.290 -1.879 -1.374; H -1.425 -2.270 0.111", "its_clusters_with_outer_waters": [{"hydrogen_bonds_given_to_the_outer_waters": 10, "hydrogen_bonds_taken_from_them": 3, "ωB97M-V_charge_on_them_e": 0.4, "B3LYP-D4_bonds_to_the_centre_Å": {"NH₃": [2.083, 2.089], "H₂O": [2.13, 2.133, 2.152, 2.156]}, "ωB97M-V_chemical_potential_less_that_with_no_outer_waters_kJ_per_mol": -8.0}], "the_first_cluster's_B3LYP-D4_atoms_Å": "Ni 0.000 0.000 0.000; N -1.991 0.583 0.182; H -2.087 1.578 0.394; H -2.517 0.409 -0.678; H -2.464 0.077 0.936; N 0.265 -0.294 2.051; H -0.410 0.232 2.614; H 0.167 -1.276 2.318; H 1.196 0.002 2.353; O -0.078 0.273 -2.134; O 0.692 2.021 0.288; O 2.038 -0.478 -0.398; O -0.585 -2.038 -0.231; H 0.358 -0.497 -2.573; H -1.012 0.261 -2.462; H 1.616 1.960 0.645; H 0.802 2.451 -0.593; H 2.266 -1.428 -0.361; H 2.656 0.026 0.174; H -1.096 -2.237 -1.051; H -1.149 -2.337 0.534; O -1.706 -2.590 -2.693; H -2.052 -3.470 -2.903; H -0.806 -2.540 -3.092; O 1.797 -3.169 -0.861; H 2.014 -4.074 -0.595; H 0.896 -2.973 -0.503; O 0.924 -2.052 -3.236; H 1.484 -2.114 -4.024; H 1.390 -2.546 -2.521; O 3.850 2.789 -1.535; H 4.404 2.274 -2.141; H 2.940 2.733 -1.909; O 3.291 1.573 0.868; H 3.652 2.033 0.072; H 3.849 1.827 1.639; O 1.187 2.665 -2.322; H 0.742 3.313 -2.889; H 0.724 1.802 -2.463; O -2.687 -0.049 -2.843; H -2.980 0.230 -3.724; H -2.522 -1.018 -2.912; O -3.246 -0.632 3.016; H -4.093 -0.308 2.677; H -2.738 0.174 3.285; O -1.863 1.572 3.802; H -1.521 2.237 3.149; H -1.179 1.494 4.484; O 4.862 2.272 3.030; H 5.160 1.508 3.550; H 4.412 2.842 3.674; O -1.039 3.346 1.927; H -0.628 4.158 2.260; H -0.361 2.926 1.341; O -1.995 -2.773 1.907; H -2.480 -1.997 2.287; H -2.669 -3.451 1.755"}], "run_times": ["a search by a learned potential (OrbMol-v2, with a cheap continuum), with single points and forces by B3LYP-D4 in C-PCM water in PySCF, 4 runs (21 to 24 atoms): 244 to 1,509 s each on 8 vCPUs (AMD EPYC, Intel Xeon).", "relaxation of the likeliest forms by B3LYP-D4 in C-PCM water, in PySCF, 5 runs (18 to 24 atoms): 295 to 2,193 s each on 8 vCPUs (AMD EPYC).", "a search by a learned potential (OrbMol-v2, with a cheap continuum), with single points by B3LYP-D4 in C-PCM water in PySCF, 3 runs (3 to 21 atoms): 18 to 203 s each on 8 vCPUs (AMD EPYC).", "relaxation of the likeliest forms by B3LYP-D4 in C-PCM water, in PySCF (3 atoms): 17 s on 4 vCPUs (AMD EPYC).", "vibrations by B3LYP-D4 in C-PCM water, in PySCF, 2 runs (2 to 3 atoms): 5 to 7 s each on 4 vCPUs (AMD EPYC).", "def2-TZVPD single points in PySCF, in four functionals in SMD water, and in ωB97M-V also in C-PCM and a vacuum, 14 runs (2 to 21 atoms): 5 to 692 s each on 4 vCPUs (AMD EPYC).", "vibrations by B3LYP-D4 in C-PCM water, in PySCF, 4 runs (21 atoms): 465 to 516 s each on 16 vCPUs (AMD EPYC, Intel Xeon).", "a search of outer waters by a learned potential (OrbMol-v2, with a cheap continuum), 3 runs (57 atoms): 580 to 928 s each on 32 vCPUs (AMD EPYC, Intel Xeon).", "relaxation with outer waters by B3LYP-D4 in C-PCM water, in PySCF, 3 runs (57 atoms): 1,203 to 1,894 s each on 16 vCPUs (AMD EPYC, Intel Xeon).", "def2-TZVPD single points in PySCF, in three functionals in SMD water, 3 runs (57 atoms): 1,593 to 1,921 s each on 16 vCPUs (AMD EPYC, Intel Xeon).", "vibrations with outer waters by B3LYP-D4 in C-PCM water, in PySCF, 6 runs (57 atoms): 2,041 to 2,623 s each on 32 vCPUs (AMD EPYC, Intel Xeon).", "relaxation by B3LYP-D4 in C-PCM water, in PySCF (2 atoms): 17 s on 4 vCPUs (AMD EPYC)."]}